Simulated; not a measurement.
{"formula": "YCo2GaC", "space_group": "Cmcm", "property": "plasma frequency and Fermi velocity", "method": {"name": "r²SCAN", "program": "The DFT code and BoltzTraP2 26.3.1", "known_error": "In our tests on 28 metals, its plasma frequencies missed the measured ones by 13% in the median and were mostly too high, most of all in the magnets Fe and FeSn, at 1.7 and 2.6 times the measured."}, "notes": ["BoltzTraP2 interpolated the bands from 2280 irreducible k-points. The sums over the Fermi surface are at 300 K, without spin–orbit coupling. The plasma frequency is Drude's, unscreened. All electrons are taken to have one mean free path λ, which isn't calculated. Correlations that make electrons heavier are left out.", "These are the figures of the magnetic order that is given, and can change much with that order.", "The remaining notes are on the crystal's structure and ground state.", "r²SCAN puts the magnetic metals Cr, Fe and Co too low in energy beside many of their compounds, so one that has been made can seem unstable, most of all where that element is among its competing phases."], "caution": "The crystal's structure or ground state is in some doubt; see the notes after the results.", "structure": {"cell": {"a": 3.804, "b": 10.524, "c": 6.824}, "sites": [["Y", "4c", 0, 0.4485, 0.25], ["Co", "8f", 0, 0.1602, 0.0617], ["Ga", "4c", 0, 0.7294, 0.25], ["C", "4a", 0, 0, 0]], "relaxed_in": "r²SCAN", "starting_structure": "a calculated one from the Alexandria database"}, "values": {"plasma_frequency_eV": 2.83, "rms_fermi_velocity_1e5_m_per_s": 2.81, "resistivity_times_mean_free_path_1e-16_ohm_m2": 18.7, "lowest_plasma_frequency_eV": 2.36, "highest_plasma_frequency_eV": 3.09, "resistivity_times_mean_free_path_along_best_axis_1e-16_ohm_m2": 15.1, "resistivity_times_mean_free_path_along_worst_axis_1e-16_ohm_m2": 26.4}, "ground_state": {"method": "r²SCAN", "program": "dft", "energy_above_hull_meV_per_atom": 39, "magnetic_order": "antiferromagnetic"}, "notes_on_the_results": {"notes": ["The plasma frequency is 3.09 eV along c, 2.99 along a and 2.36 along b, with a root mean square of 2.83. On their own k-mesh, these sums have 0.53 states per eV and atom at the Fermi level.", "The resistivity times λ is 15.1 × 10⁻¹⁶ Ω m² along c, 17.6 along a and 26.4 along b, with a harmonic mean of 18.7.", "The remaining notes are on the crystal's structure and ground state.", "DFT often gives a metal weak moments that the real one lacks, so this one's may not be real."]}, "run_times": {"this_property": ["r²SCAN single point with band energies, 16 runs (20 atoms, 400 k-points, spin-polarised): from 36 s (bands at 60 k-points) to 2.0 min (bands at 320 k-points) on 16 vCPUs (AMD EPYC), summing to 20 min.", "BoltzTraP2, band interpolation and Boltzmann transport, 5 runs (20 atoms, 20 bands): from 4 s (60 irreducible k-points) to 35 s (2,280 irreducible k-points) on 4 vCPUs (AMD EPYC), summing to 58 s.", "Together these used 5.5 vCPU-hours."]}}